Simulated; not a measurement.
{"formula": "RbSnI3", "space_group": "Pnma", "property": "dielectric response", "method": {"name": "r²SCAN perturbation theory for the field, and r²SCAN+rVV10 finite displacements for the vibrations, at 0 K", "program": "dft", "known_error": "In our tests against measurements, in r²SCAN, electronic permittivities of main-group and closed-shell compounds were typically 4% too high (65 crystals), and static ones under 20 were 4% off (85, mostly measured at room temperature)."}, "notes": ["The indices and the reflectance, at normal incidence, hold well below the gap and above the vibrations, and the polarisability is by Clausius and Mossotti's relation. A single permittivity is a mean over directions, and the single index and the reflectance follow from the mean electronic permittivity. The principal indices are listed lowest first, and the birefringence is their spread.", "Tensors have x along a and y in the plane of a and b, and a Born tensor is that of the atom at its site's listed position, with a row for each direction of the field. An element's sites are numbered in the structure's order.", "The listed frequencies are harmonic, at Γ and transverse, with each degenerate set given once. Stability away from Γ wasn't calculated.", "The values leave out spin–orbit coupling.", "The remaining notes are on the crystal's structure and ground state.", "The gap of a halide in r²SCAN+rVV10 is typically 25 to 35% too narrow, by our tests.", "With spin–orbit coupling a gap in r²SCAN+rVV10 is usually too narrow, so it needn't be nearer the real one than the gap without."], "caution": "Some of these results are doubtful; see the notes after them.", "values": {"static_permittivity": 19.5, "electronic_permittivity": 4.99, "ionic_permittivity": 14.5, "refractive_index": 2.23, "principal_refractive_indices": [2.162, 2.168, 2.364], "birefringence": 0.202, "reflectance_below_the_gap": 0.145, "electronic_polarisability_Å3_per_formula_unit": 28.1, "static_permittivity_tensor": [[10.5, 0, 0], [0, 38.1, 0], [0, 0, 9.91]], "electronic_permittivity_tensor": [[4.7, 0, 0], [0, 5.59, 0], [0, 0, 4.67]], "born_charges_e": [{"site": "Rb", "mean": 1.36, "tensor": [[1.44, 0, -0.13], [0, 1.11, 0], [0.1, 0, 1.53]]}, {"site": "Sn", "mean": 3.53, "tensor": [[2.81, 0, 0.5], [0, 4.79, 0], [0.47, 0, 2.98]]}, {"site": "I1", "mean": -1.33, "tensor": [[-1.27, 0, -0.79], [0, -0.73, 0], [-0.69, 0, -1.98]]}, {"site": "I2", "mean": -1.72, "tensor": [[-1.37, 0, -0.56], [0, -2.8, 0], [-0.47, 0, -0.98]]}, {"site": "I3", "mean": -1.84, "tensor": [[-1.61, 0, -0.09], [0, -2.36, 0], [-0.09, 0, -1.54]]}], "infrared_active_frequencies_cm-1": [22, 29, 38, 40, 41, 42, 47, 56, 61, 65, 67, 68, 69, 77, 80, 84, 87, 90, 107, 118, 121, 144], "permittivity_that_each_adds": [0.06, 0.37, 0.19, 1.46, 0.16, 0.01, 8.33, 0.18, 0.0, 1.03, 0.49, 0.57, 0.01, 0.17, 0.01, 0.17, 0.06, 0.01, 0.65, 0.03, 0.56, 0.0], "other_optical_frequencies_cm-1": [20, 24, 29, 30, 31, 34, 37, 39, 40, 45, 46, 48, 51, 54, 54, 54, 56, 56, 56, 57, 58, 66, 66, 68, 72, 74, 80, 83, 84, 91, 94, 117, 118, 127, 139], "highest_polar_longitudinal_frequency_cm-1": 146}, "structure": {"cell": {"a": 10.176, "b": 4.698, "c": 17.258}, "sites": [["Rb", "4c", 0.0864, 0.25, 0.1715], ["Sn", "4c", 0.3403, 0.25, 0.9398], ["I", "4c", 0.1972, 0.25, 0.7883], ["I", "4c", 0.3395, 0.25, 0.5053], ["I", "4c", 0.4708, 0.25, 0.1203]], "relaxed_in": "r²SCAN+rVV10", "starting_structure": "a measured one from the Crystallography Open Database"}, "ground_state": {"method": "r²SCAN+rVV10", "program": "dft", "energy_above_hull_meV_per_atom": 0, "magnetic_order": "none"}, "notes_on_the_results": {"notes": ["Of the 14.5 that the ions add to the mean permittivity, 8.33 comes from the vibration at 47 cm⁻¹ (kinetic energy 63% I and 37% Sn) and 1.46 from that at 40 cm⁻¹ (39% Sn, 33% I and 27% Rb). The lowest vibration that adds 0.1 or more is at 29 cm⁻¹ (75% I and 19% Rb), and adds 0.37. The polar vibrations' mean frequency, weighted by what each adds and taken over inverse squares, is 49 cm⁻¹.", "The lowest optical vibration's kinetic energy is 62% I, 28% Rb and 10% Sn, and the highest one's 62% Sn and 37% I.", "The lowest vibration at Γ, at 20 cm⁻¹, is too near zero to tell whether the crystal would distort.", "The structure's symmetry forbids piezoelectricity.", "The remaining notes are on the crystal's structure and ground state.", "Learned potentials relaxed some other structures of this formula and put them higher, and DFT didn't calculate them, so one may still be lower.", "The ground state's band edges weren't searched for again with spin–orbit coupling, so its gap with that may be too wide."]}, "run_times": {"this_property": ["r²SCAN+rVV10 finite-difference Γ-point phonons with their ground state (20 atoms, 20 k-points): 3.7 min on 16 vCPUs (Intel Xeon).", "r²SCAN DFPT permittivity and Born charges with their ground state (20 atoms, 20 k-points, further k-points of its own for the field's response): 2.6 min on 16 vCPUs (Intel Xeon).", "Together these used 1.7 vCPU-hours."]}}